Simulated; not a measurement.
{"material": "amorphous Nb₀.₆Hf₀.₄O₁.₆₇N₀.₄₂ on InGaAs₂", "family": "amorphous insulators on silicon, germanium and other cubic channels", "design": {"channel": "InGaAs2", "host": "Nb", "guest": "Hf", "share": 0.4, "nitrogen": 0.2}, "what": "one periodic stack of amorphous Nb₀.₆Hf₀.₄O₁.₆₇N₀.₄₂ and InGaAs₂(001), with two interfaces", "formula": "Ga24Hf18In24Nb27As40N21O84", "method": "A stack is periodic, with two abrupt interfaces on InGaAs₂(001), and has no native oxide, interlayer, hydrogen or fixed charge. Both of the channel's faces end in Ga and In. The insulator has just enough extra anions to take the electrons of the faces' cut bonds. The channel is an unstrained, ordered cell of eight atoms, and not a random alloy. The insulator was melted and quenched between the faces by the learned potential PET-MAD, with every mass set to 25 u, under restraints that keep the channel whole, its back bonds free of anions, the anions apart and the film unpolarised. Then r²SCAN relaxed it for up to about eight steps at one k-point, with the channel's inner planes held, and lined up the two sides by the potentials at their atoms. The insulator's edges are medians over 6 cells of the glass alone, which PET-MAD quenched and r²SCAN relaxed. They are from PBE0 with 1/ε∞ of exact exchange, in one snapshot of PET-MAD's zero-point and 300 K vibrations. The channel's edges are HSE06's at r²SCAN's lattice, with the valence edge raised as spin–orbit coupling raises r²SCAN's. The code is our DFT code, but for the channel's lattice and spin–orbit shift and the glass's ε∞, which are VASP's.", "check_against_measurements": {"summary": "This method failed its check, against internal photoemission from one group on 12 channels and photoemission from seven groups on silicon. Between channels, a change in the insulator's conduction edge over the channel's valence edge was 0.68 eV off (root mean square), where 0.5 was allowed and predicting no change gives 0.70. A change of insulator was 0.69 eV off for electrons, against 0.64, and 0.87 for holes, against 0.92. Without silica, both were about twice as far off as predicting no change. Against internal photoemission, the conduction edges of insulators other than silica lay 0.5 eV too low on silicon, on average, and 0.5 eV too high on germanium. Barriers for holes were 0.7 eV too high on average, and Al₂O₃'s and HfO₂'s on silicon 0.9 to 2.3 eV too high. Nine of the alloy channels weren't compared, SiGe among them. The channel's gap, which the barrier for electrons subtracts, is unchecked, as are the density, the permittivity and the bonds.", "properties": {}}, "caveats": ["The potential feels no long-range field, and it sets where the ions near the interface end up, and so the interface's dipole. Melting eight pairs again in r²SCAN moved their mean barriers by up to 0.7 eV, and the standard errors leave that out.", "A stack has a gap if r²SCAN gives it over 0.3 eV at its one k-point. The others are averaged in, and the mean is unsound if they are the majority.", "By our own rule, a cell is partly crystallised if its cations' strongest Bragg peak is over half a perfect crystal's. Glassy ones have 0.15 to 0.4 of it, and some lie between.", "The hybrid's gaps of these glasses can miss those of real films by about 2 eV either way. Silica's is 9.9 eV against a measured 8.9 (Afanas'ev and Stesmans, 2000)."], "this_stack": {"electron_barrier_ev": 1.24, "hole_barrier_ev": 2.12, "r2scan_gap_at_one_k_point_ev": 1.471}, "mean_of_all_stacks": {"electron_barrier_ev": 1.334, "hole_barrier_ev": 2.033, "percent_with_a_gap": 100.0}, "partly_crystallised": false, "strongest_bragg_peak_of_the_cations": 0.223, "mean_atom_of_the_channel_faces": {"bonds_to_insulator_anions": 2.188, "bonds_to_insulator_cations": 0.125, "bonds_along_the_face": 0.0, "share_with_under_four_bonds": 0.0}, "largest_force_left_ev_angstrom": 0.325, "quench_ps": 14.1, "structure_from_learned_potential": {"lattice_angstrom": [[11.782, 0.0, 0.0], [0.0, 11.782, 0.0], [0.0, 0.0, 32.577]], "sites_fractional": [["Ga", 0.9694, 0.011, 0.4455], ["In", 0.2137, 0.2198, 0.4596], ["Ga", 0.0191, 0.4729, 0.4412], ["In", 0.2666, 0.7876, 0.4493], ["Ga", 0.4952, 0.9758, 0.4481], ["In", 0.7653, 0.2712, 0.4625], ["Ga", 0.5027, 0.5342, 0.4553], ["In", 0.7927, 0.7624, 0.4629], ["As", 0.1278, 0.3483, 0.3998], ["As", 0.3803, 0.1236, 0.4122], ["As", 0.1044, 0.8831, 0.4081], ["As", 0.3857, 0.641, 0.4053], ["As", 0.6122, 0.3834, 0.4152], ["As", 0.8595, 0.1379, 0.4029], ["As", 0.6265, 0.8569, 0.409], ["As", 0.8905, 0.6204, 0.4094], ["Ga", 0.9922, 0.2415, 0.359], ["In", 0.2491, 0.0025, 0.3625], ["Ga", 0.9999, 0.7485, 0.3623], ["In", 0.2544, 0.5034, 0.3626], ["Ga", 0.499, 0.2536, 0.3656], ["In", 0.7405, 0.9929, 0.3611], ["Ga", 0.5053, 0.7529, 0.3604], ["In", 0.7458, 0.4985, 0.3642], ["As", 0.1151, 0.125, 0.3164], ["As", 0.385, 0.375, 0.3164], ["As", 0.1151, 0.625, 0.3164], ["As", 0.385, 0.875, 0.3164], ["As", 0.6151, 0.125, 0.3164], ["As", 0.885, 0.375, 0.3164], ["As", 0.6151, 0.625, 0.3164], ["As", 0.885, 0.875, 0.3164], ["Ga", 0.0, 0.0, 0.2712], ["In", 0.25, 0.25, 0.2712], ["Ga", 0.0, 0.5, 0.2712], ["In", 0.25, 0.75, 0.2712], ["Ga", 0.5, 0.0, 0.2712], ["In", 0.75, 0.25, 0.2712], ["Ga", 0.5, 0.5, 0.2712], ["In", 0.75, 0.75, 0.2712], ["As", 0.1151, 0.375, 0.226], ["As", 0.385, 0.125, 0.226], ["As", 0.1151, 0.875, 0.226], ["As", 0.385, 0.625, 0.226], ["As", 0.6151, 0.375, 0.226], ["As", 0.885, 0.125, 0.226], ["As", 0.6151, 0.875, 0.226], ["As", 0.885, 0.625, 0.226], ["Ga", 0.0, 0.25, 0.1808], ["In", 0.25, 0.0, 0.1808], ["Ga", 0.0, 0.75, 0.1808], ["In", 0.25, 0.5, 0.1808], ["Ga", 0.5, 0.25, 0.1808], ["In", 0.75, 0.0, 0.1808], ["Ga", 0.5, 0.75, 0.1808], ["In", 0.75, 0.5, 0.1808], ["As", 0.1151, 0.125, 0.1356], ["As", 0.385, 0.375, 0.1356], ["As", 0.1151, 0.625, 0.1356], ["As", 0.385, 0.875, 0.1356], ["As", 0.6151, 0.125, 0.1356], ["As", 0.885, 0.375, 0.1356], ["As", 0.6151, 0.625, 0.1356], ["As", 0.885, 0.875, 0.1356], ["Ga", 0.9986, 0.007, 0.0911], ["In", 0.2439, 0.2536, 0.0887], ["Ga", 0.9977, 0.507, 0.0881], ["In", 0.2484, 0.7505, 0.0889], ["Ga", 0.5048, 0.996, 0.0919], ["In", 0.7539, 0.2465, 0.091], ["Ga", 0.4992, 0.5003, 0.0935], ["In", 0.7526, 0.7476, 0.0894], ["As", 0.1123, 0.3826, 0.0416], ["As", 0.3922, 0.1231, 0.0482], ["As", 0.12, 0.8957, 0.0464], ["As", 0.3785, 0.6057, 0.0486], ["As", 0.6274, 0.3899, 0.0493], ["As", 0.8822, 0.1259, 0.0425], ["As", 0.616, 0.8752, 0.0446], ["As", 0.8814, 0.6295, 0.0397], ["Ga", 0.9627, 0.2842, 0.0002], ["In", 0.2803, 0.9943, 0.9977], ["Ga", 0.9963, 0.7793, 0.0028], ["In", 0.2712, 0.4729, 0.9927], ["Ga", 0.5097, 0.2618, 0.012], ["In", 0.7717, 0.976, 0.9985], ["Ga", 0.4883, 0.7403, 0.009], ["In", 0.716, 0.517, 0.9918], ["O", 0.9976, 0.7352, 0.8662], ["O", 0.4947, 0.3629, 0.8962], ["Nb", 0.4127, 0.7996, 0.863], ["O", 0.3142, 0.2352, 0.8705], ["Nb", 0.279, 0.1418, 0.5555], ["O", 0.7179, 0.6963, 0.5839], ["N", 0.9723, 0.3422, 0.5593], ["N", 0.7627, 0.7605, 0.8933], ["O", 0.2092, 0.129, 0.6122], ["O", 0.7232, 0.8101, 0.7148], ["O", 0.864, 0.3911, 0.9768], ["O", 0.2429, 0.8568, 0.5966], ["Hf", 0.8185, 0.2508, 0.7013], ["O", 0.5453, 0.2173, 0.959], ["O", 0.1565, 0.4928, 0.7175], ["O", 0.7531, 0.4714, 0.5277], ["O", 0.2733, 0.6155, 0.9555], ["O", 0.1269, 0.0545, 0.8697], ["Nb", 0.0686, 0.2062, 0.7652], ["N", 0.883, 0.5391, 0.7668], ["Nb", 0.5017, 0.0031, 0.6937], ["O", 0.5543, 0.6119, 0.7796], ["O", 0.2169, 0.0159, 0.532], ["O", 0.2346, 0.7751, 0.8839], ["O", 0.759, 0.5049, 0.8328], ["N", 0.3096, 0.448, 0.8111], ["Hf", 0.4579, 0.5379, 0.821], ["Hf", 0.6522, 0.416, 0.8743], ["N", 0.4471, 0.1377, 0.6617], ["O", 0.9388, 0.4927, 0.8753], ["Nb", 0.4014, 0.4046, 0.5433], ["Nb", 0.0455, 0.109, 0.6217], ["N", 0.0893, 0.5152, 0.5304], ["N", 0.6648, 0.0594, 0.5696], ["O", 0.3056, 0.3009, 0.5913], ["O", 0.6397, 0.2743, 0.5159], ["O", 0.4683, 0.7851, 0.5586], ["Hf", 0.7602, 0.9618, 0.7476], ["O", 0.7045, 0.0493, 0.9475], ["Hf", 0.6036, 0.7108, 0.5397], ["O", 0.4593, 0.1149, 0.9033], ["O", 0.0564, 0.1235, 0.4733], ["N", 0.1733, 0.2586, 0.525], ["Hf", 0.9822, 0.4759, 0.7201], ["O", 0.6524, 0.0039, 0.8668], ["Nb", 0.1485, 0.3869, 0.5673], ["O", 0.6347, 0.8565, 0.7826], ["N", 0.2185, 0.1988, 0.7902], ["Hf", 0.9823, 0.0258, 0.8401], ["N", 0.1707, 0.8777, 0.6952], ["O", 0.0517, 0.8988, 0.8092], ["O", 0.6942, 0.2512, 0.8862], ["Nb", 0.6651, 0.3809, 0.5593], ["Hf", 0.6156, 0.6715, 0.9123], ["O", 0.1496, 0.5587, 0.4566], ["Nb", 0.2585, 0.7645, 0.9442], ["O", 0.2993, 0.6247, 0.7465], ["O", 0.3645, 0.9449, 0.8519], ["O", 0.403, 0.2389, 0.5229], ["Nb", 0.9106, 0.4984, 0.9303], ["Nb", 0.0753, 0.9091, 0.7442], ["O", 0.942, 0.2154, 0.6462], ["O", 0.2581, 0.1741, 0.9409], ["O", 0.4678, 0.634, 0.6984], ["Nb", 0.9046, 0.8, 0.9111], ["O", 0.9043, 0.5418, 0.5894], ["O", 0.5938, 0.6683, 0.9739], ["O", 0.21, 0.82, 0.7704], ["O", 0.7598, 0.3505, 0.6023], ["N", 0.2793, 0.4968, 0.561], ["O", 0.2119, 0.2225, 0.6878], ["Hf", 0.9136, 0.5988, 0.8267], ["N", 0.4359, 0.8618, 0.7161], ["O", 0.7292, 0.3434, 0.7409], ["Nb", 0.2261, 0.308, 0.8292], ["O", 0.8742, 0.4242, 0.677], ["Nb", 0.5998, 0.1284, 0.6232], ["Nb", 0.1931, 0.5212, 0.7775], ["Hf", 0.2849, 0.0596, 0.8902], ["Hf", 0.1472, 0.7664, 0.8303], ["Hf", 0.3354, 0.876, 0.5414], ["O", 0.5349, 0.4805, 0.5648], ["N", 0.4212, 0.0435, 0.5597], ["O", 0.9048, 0.9473, 0.8866], ["Hf", 0.8813, 0.7139, 0.5768], ["O", 0.3534, 0.8161, 0.9919], ["O", 0.5882, 0.0532, 0.4867], ["N", 0.8391, 0.1366, 0.5114], ["N", 0.2541, 0.7322, 0.5125], ["O", 0.829, 0.1004, 0.7249], ["O", 0.5701, 0.7799, 0.8566], ["O", 0.0595, 0.4319, 0.9417], ["Hf", 0.3231, 0.5507, 0.6884], ["O", 0.9325, 0.6477, 0.9434], ["O", 0.4392, 0.7533, 0.9176], ["O", 0.9746, 0.1733, 0.8091], ["O", 0.6057, 0.0419, 0.7322], ["N", 0.931, 0.3692, 0.4805], ["O", 0.8215, 0.9775, 0.8056], ["N", 0.7258, 0.5177, 0.9241], ["Hf", 0.9235, 0.3912, 0.6194], ["Nb", 0.8448, 0.6983, 0.7381], ["O", 0.593, 0.6268, 0.4873], ["Nb", 0.2915, 0.7827, 0.7171], ["N", 0.0762, 0.0606, 0.7406], ["O", 0.7055, 0.6091, 0.7282], ["O", 0.9517, 0.6457, 0.7018], ["Nb", 0.5398, 0.1288, 0.534], ["O", 0.0064, 0.1134, 0.5679], ["O", 0.3865, 0.9011, 0.4795], ["Nb", 0.1352, 0.2946, 0.9239], ["O", 0.9744, 0.2999, 0.7283], ["O", 0.4004, 0.349, 0.9857], ["N", 0.2494, 0.6938, 0.6652], ["O", 0.1023, 0.3875, 0.7867], ["O", 0.887, 0.8579, 0.9702], ["Nb", 0.3193, 0.2481, 0.6519], ["O", 0.2704, 0.3876, 0.9309], ["O", 0.8674, 0.9258, 0.4776], ["O", 0.3557, 0.6905, 0.8264], ["O", 0.8925, 0.6596, 0.5194], ["O", 0.0308, 0.2131, 0.956], ["O", 0.9193, 0.8607, 0.7372], ["O", 0.5466, 0.249, 0.5881], ["O", 0.5948, 0.9718, 0.6499], ["O", 0.366, 0.3964, 0.6675], ["O", 0.0969, 0.3035, 0.8689], ["O", 0.5751, 0.4117, 0.8145], ["N", 0.092, 0.6192, 0.8057], ["Nb", 0.7756, 0.9801, 0.531], ["Nb", 0.406, 0.2755, 0.929], ["O", 0.2746, 0.9484, 0.9365], ["O", 0.6892, 0.84, 0.5133], ["O", 0.7002, 0.1926, 0.6575], ["Hf", 0.5727, 0.7298, 0.7344], ["Hf", 0.7012, 0.4812, 0.7734], ["O", 0.0215, 0.7404, 0.6146], ["Nb", 0.2369, 0.5758, 0.5054], ["Nb", 0.9303, 0.4843, 0.5274], ["Hf", 0.7169, 0.8651, 0.8358], ["O", 0.5376, 0.5622, 0.8747], ["O", 0.1081, 0.782, 0.9606], ["O", 0.8633, 0.8966, 0.5652], ["O", 0.0378, 0.9637, 0.6378], ["Nb", 0.1475, 0.8098, 0.6372], ["N", 0.3853, 0.4786, 0.4921], ["O", 0.0986, 0.3974, 0.6229], ["Nb", 0.6249, 0.1162, 0.9059], ["Nb", 0.9768, 0.2149, 0.5163], ["O", 0.8282, 0.7341, 0.8015]]}, "structure_after_r2scan": {"lattice_angstrom": [[11.782, 0.0, 0.0], [0.0, 11.782, 0.0], [0.0, 0.0, 32.577]], "sites_fractional": [["Ga", 0.9677, 0.0019, 0.4485], ["In", 0.2085, 0.2127, 0.4576], ["Ga", 0.0162, 0.4926, 0.4371], ["In", 0.265, 0.7825, 0.4505], ["Ga", 0.4913, 0.9732, 0.4468], ["In", 0.7758, 0.2953, 0.457], ["Ga", 0.5086, 0.5329, 0.4523], ["In", 0.761, 0.7561, 0.4565], ["As", 0.1244, 0.3519, 0.4011], ["As", 0.3792, 0.1248, 0.4122], ["As", 0.1053, 0.881, 0.4086], ["As", 0.3859, 0.6412, 0.4048], ["As", 0.6106, 0.3823, 0.4116], ["As", 0.8659, 0.1392, 0.4062], ["As", 0.6196, 0.8611, 0.4051], ["As", 0.8875, 0.6326, 0.4062], ["Ga", 0.9938, 0.2427, 0.3596], ["In", 0.2488, 0.0016, 0.3631], ["Ga", 0.0015, 0.7527, 0.361], ["In", 0.2542, 0.5019, 0.3632], ["Ga", 0.4984, 0.2516, 0.3644], ["In", 0.7451, 0.9989, 0.362], ["Ga", 0.5022, 0.7506, 0.3589], ["In", 0.7484, 0.5009, 0.3636], ["As", 0.1151, 0.125, 0.3164], ["As", 0.385, 0.375, 0.3164], ["As", 0.1151, 0.625, 0.3164], ["As", 0.385, 0.875, 0.3164], ["As", 0.6151, 0.125, 0.3164], ["As", 0.885, 0.375, 0.3164], ["As", 0.6151, 0.625, 0.3164], ["As", 0.885, 0.875, 0.3164], ["Ga", 0.0, 0.0, 0.2712], ["In", 0.25, 0.25, 0.2712], ["Ga", 0.0, 0.5, 0.2712], ["In", 0.25, 0.75, 0.2712], ["Ga", 0.5, 0.0, 0.2712], ["In", 0.75, 0.25, 0.2712], ["Ga", 0.5, 0.5, 0.2712], ["In", 0.75, 0.75, 0.2712], ["As", 0.1151, 0.375, 0.226], ["As", 0.385, 0.125, 0.226], ["As", 0.1151, 0.875, 0.226], ["As", 0.385, 0.625, 0.226], ["As", 0.6151, 0.375, 0.226], ["As", 0.885, 0.125, 0.226], ["As", 0.6151, 0.875, 0.226], ["As", 0.885, 0.625, 0.226], ["Ga", 0.0, 0.25, 0.1808], ["In", 0.25, 0.0, 0.1808], ["Ga", 0.0, 0.75, 0.1808], ["In", 0.25, 0.5, 0.1808], ["Ga", 0.5, 0.25, 0.1808], ["In", 0.75, 0.0, 0.1808], ["Ga", 0.5, 0.75, 0.1808], ["In", 0.75, 0.5, 0.1808], ["As", 0.1151, 0.125, 0.1356], ["As", 0.385, 0.375, 0.1356], ["As", 0.1151, 0.625, 0.1356], ["As", 0.385, 0.875, 0.1356], ["As", 0.6151, 0.125, 0.1356], ["As", 0.885, 0.375, 0.1356], ["As", 0.6151, 0.625, 0.1356], ["As", 0.885, 0.875, 0.1356], ["Ga", 0.0015, 0.0032, 0.0913], ["In", 0.2476, 0.25, 0.0887], ["Ga", 0.9998, 0.503, 0.0882], ["In", 0.2518, 0.7459, 0.089], ["Ga", 0.5071, 0.9933, 0.0915], ["In", 0.7565, 0.2432, 0.0911], ["Ga", 0.5015, 0.4972, 0.0933], ["In", 0.7551, 0.7445, 0.0895], ["As", 0.1154, 0.3778, 0.0415], ["As", 0.3929, 0.1162, 0.0471], ["As", 0.1208, 0.8883, 0.0464], ["As", 0.3785, 0.5985, 0.048], ["As", 0.6281, 0.3836, 0.0492], ["As", 0.884, 0.1188, 0.0429], ["As", 0.6182, 0.87, 0.0441], ["As", 0.8811, 0.6206, 0.0397], ["Ga", 0.967, 0.2746, 0.0013], ["In", 0.2828, 0.9788, 0.9987], ["Ga", 0.9997, 0.7665, 0.003], ["In", 0.2747, 0.4617, 0.9908], ["Ga", 0.513, 0.2534, 0.0113], ["In", 0.7784, 0.965, 0.9984], ["Ga", 0.4944, 0.73, 0.009], ["In", 0.7179, 0.507, 0.9913], ["O", 0.002, 0.7155, 0.8675], ["O", 0.4945, 0.3439, 0.8933], ["Nb", 0.4185, 0.7826, 0.8624], ["O", 0.3285, 0.2068, 0.8662], ["Nb", 0.3047, 0.1201, 0.5538], ["O", 0.7312, 0.6777, 0.5869], ["N", 0.9722, 0.3194, 0.5518], ["N", 0.7652, 0.7448, 0.8923], ["O", 0.2459, 0.1022, 0.6089], ["O", 0.7292, 0.791, 0.7139], ["O", 0.8681, 0.38, 0.9772], ["O", 0.2636, 0.8397, 0.5968], ["Hf", 0.8239, 0.229, 0.6992], ["O", 0.552, 0.2104, 0.9583], ["O", 0.1573, 0.471, 0.7171], ["O", 0.7565, 0.4753, 0.5355], ["O", 0.2902, 0.6023, 0.9535], ["O", 0.1348, 0.027, 0.8654], ["Nb", 0.0647, 0.186, 0.767], ["N", 0.8837, 0.5184, 0.7671], ["Nb", 0.5054, 0.9901, 0.6942], ["O", 0.5567, 0.5941, 0.7797], ["O", 0.2364, 0.9998, 0.5296], ["O", 0.2413, 0.7626, 0.8848], ["O", 0.7609, 0.4855, 0.8324], ["N", 0.3103, 0.427, 0.8121], ["Hf", 0.4609, 0.5182, 0.821], ["Hf", 0.656, 0.3998, 0.8741], ["N", 0.4537, 0.1273, 0.661], ["O", 0.939, 0.472, 0.8759], ["Nb", 0.41, 0.3916, 0.5391], ["Nb", 0.0857, 0.1078, 0.6363], ["N", 0.099, 0.4949, 0.5279], ["N", 0.6772, 0.0359, 0.5685], ["O", 0.3347, 0.2814, 0.5899], ["O", 0.6773, 0.2608, 0.514], ["O", 0.4855, 0.7574, 0.5556], ["Hf", 0.7683, 0.9414, 0.7465], ["O", 0.7099, 0.0354, 0.9469], ["Hf", 0.6214, 0.6766, 0.5411], ["O", 0.463, 0.094, 0.9067], ["O", 0.0644, 0.1078, 0.4754], ["N", 0.1984, 0.2454, 0.5232], ["Hf", 0.9841, 0.4534, 0.7209], ["O", 0.6546, 0.9884, 0.8664], ["Nb", 0.1565, 0.3676, 0.5612], ["O", 0.6406, 0.8393, 0.782], ["N", 0.2189, 0.1834, 0.7867], ["Hf", 0.9863, 0.0018, 0.8375], ["N", 0.1869, 0.8545, 0.699], ["O", 0.0519, 0.8682, 0.8085], ["O", 0.6961, 0.2347, 0.8856], ["Nb", 0.6774, 0.3619, 0.5601], ["Hf", 0.6188, 0.656, 0.9118], ["O", 0.1502, 0.5666, 0.4553], ["Nb", 0.2659, 0.7515, 0.9447], ["O", 0.2967, 0.5999, 0.7485], ["O", 0.373, 0.9284, 0.851], ["O", 0.4287, 0.2242, 0.5201], ["Nb", 0.9146, 0.4841, 0.931], ["Nb", 0.0829, 0.884, 0.7457], ["O", 0.9508, 0.1928, 0.6486], ["O", 0.2588, 0.1626, 0.9373], ["O", 0.4553, 0.6312, 0.7026], ["Nb", 0.9067, 0.7838, 0.9108], ["O", 0.9277, 0.521, 0.5936], ["O", 0.5991, 0.6581, 0.9737], ["O", 0.2214, 0.7994, 0.7733], ["O", 0.7706, 0.3314, 0.6032], ["N", 0.2882, 0.4783, 0.559], ["O", 0.1946, 0.1813, 0.6756], ["Hf", 0.9145, 0.5793, 0.8271], ["N", 0.4447, 0.8504, 0.719], ["O", 0.7346, 0.3279, 0.738], ["Nb", 0.2354, 0.2836, 0.8288], ["O", 0.8888, 0.4014, 0.6747], ["Nb", 0.6117, 0.1012, 0.6202], ["Nb", 0.1912, 0.4978, 0.779], ["Hf", 0.2886, 0.0395, 0.889], ["Hf", 0.153, 0.7438, 0.8316], ["Hf", 0.3533, 0.8546, 0.5421], ["O", 0.5435, 0.4635, 0.5616], ["N", 0.4442, 0.0257, 0.5564], ["O", 0.9074, 0.9291, 0.8844], ["Hf", 0.8962, 0.6915, 0.5821], ["O", 0.362, 0.8085, 0.991], ["O", 0.5951, 0.0464, 0.4819], ["N", 0.8649, 0.0953, 0.5194], ["N", 0.2634, 0.7193, 0.5126], ["O", 0.8363, 0.0812, 0.7247], ["O", 0.5747, 0.7597, 0.8543], ["O", 0.0658, 0.4227, 0.9419], ["Hf", 0.3179, 0.5308, 0.6898], ["O", 0.9332, 0.6345, 0.9439], ["O", 0.4475, 0.7427, 0.9173], ["O", 0.9754, 0.1571, 0.8124], ["O", 0.6151, 0.0246, 0.7306], ["N", 0.9072, 0.416, 0.4723], ["O", 0.827, 0.9585, 0.8044], ["N", 0.7269, 0.5022, 0.9239], ["Hf", 0.9362, 0.3643, 0.617], ["Nb", 0.8487, 0.6767, 0.7383], ["O", 0.6128, 0.6194, 0.4816], ["Nb", 0.3062, 0.76, 0.7209], ["N", 0.0742, 0.036, 0.7443], ["O", 0.7072, 0.5908, 0.7278], ["O", 0.9554, 0.6225, 0.7022], ["Nb", 0.5611, 0.1158, 0.5313], ["O", 0.0474, 0.099, 0.5783], ["O", 0.3938, 0.8886, 0.4786], ["Nb", 0.1375, 0.2827, 0.9243], ["O", 0.9774, 0.2765, 0.7285], ["O", 0.4015, 0.336, 0.9844], ["N", 0.252, 0.6736, 0.666], ["O", 0.0975, 0.3684, 0.786], ["O", 0.8937, 0.847, 0.9695], ["Nb", 0.3283, 0.2274, 0.6471], ["O", 0.2755, 0.3732, 0.9282], ["O", 0.8639, 0.907, 0.4754], ["O", 0.3565, 0.6697, 0.8279], ["O", 0.913, 0.6442, 0.5249], ["O", 0.0327, 0.2033, 0.9567], ["O", 0.926, 0.8369, 0.7366], ["O", 0.5687, 0.2295, 0.5853], ["O", 0.5912, 0.9516, 0.6489], ["O", 0.3563, 0.374, 0.6688], ["O", 0.1074, 0.2826, 0.8687], ["O", 0.5773, 0.3936, 0.8135], ["N", 0.0935, 0.5992, 0.8067], ["Nb", 0.7939, 0.9494, 0.5334], ["Nb", 0.4098, 0.2595, 0.9281], ["O", 0.2721, 0.936, 0.9371], ["O", 0.6999, 0.8123, 0.5149], ["O", 0.7122, 0.1635, 0.655], ["Hf", 0.5796, 0.7173, 0.7363], ["Hf", 0.7032, 0.4616, 0.7725], ["O", 0.0372, 0.7322, 0.6178], ["Nb", 0.2427, 0.5641, 0.5034], ["Nb", 0.9349, 0.4774, 0.5254], ["Hf", 0.7207, 0.8507, 0.8365], ["O", 0.5415, 0.5448, 0.8743], ["O", 0.1178, 0.7597, 0.9638], ["O", 0.8827, 0.8708, 0.5681], ["O", 0.0739, 0.9591, 0.6457], ["Nb", 0.1658, 0.7976, 0.6388], ["N", 0.3923, 0.472, 0.4885], ["O", 0.1112, 0.3451, 0.6171], ["Nb", 0.6279, 0.1008, 0.906], ["Nb", 0.0011, 0.1649, 0.5294], ["O", 0.8325, 0.7145, 0.8009]]}, "definitions": "The barrier for holes is the channel's valence edge less the insulator's, and that for electrons is the insulator's conduction edge less the channel's. By our own rule, the glass's valence edge passes over one filled level for every 20 anions, which in oxides usually puts it 0.2 to 0.7 eV under the highest, and with nitrogen can put it further. Its conduction edge passes over up to as many empty levels that are spread over fewer than ten atoms.", "run_times": ["r²SCAN and HSE06 on the channel's crystal in our DFT code (8 atoms): 279 s on 16 vCPUs (AMD EPYC).", "melt, quench and vibrations of the glass with PET-MAD, 6 runs (102 atoms): 808 to 2,005 s each on 4 vCPUs (AMD EPYC, Intel Xeon).", "r²SCAN relaxation of the glass in our DFT code, 6 runs (102 atoms): 357 to 1,742 s each on 16 vCPUs (Intel Xeon).", "levels of the glass in our DFT code, once with HSE06 and twice with dielectric-dependent PBE0, 6 runs (102 atoms): 383 to 773 s each on 16 vCPUs (Intel Xeon).", "melt and quench of the insulator on the channel with PET-MAD, 10 runs (238 atoms): 601 to 1,536 s each on 16 vCPUs (AMD EPYC, Intel Xeon).", "r²SCAN relaxation of the stack in our DFT code, 10 runs (238 atoms): 359 to 952 s each on 16 vCPUs (Intel Xeon)."]}